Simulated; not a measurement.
{"formula": "Sr2MnUS5", "space_group": "Cmc2_1", "property": "Bader charges", "method": {"name": "r²SCAN, with Bader's analysis of the density", "program": "our DFT code", "known_error": "In our tests on over 100 crystals, our DFT code's and VASP's mean charges of an element differed by 0.01 e in the median, and by about 0.3 e at most, in perchlorates, where our DFT code's match a calculation with all the electrons."}, "notes": ["Sites are numbered by element in the order of the structure's list, and are given only where an element's atoms differ by 0.05 e or more.", "A Bader charge is not an oxidation state: in a salt it's usually smaller, and in an alloy it also counts how the atoms share the space.", "Our own script averages the atoms' charges, and gives any maximum of the density on a bond between two like atoms of a non-metal or metalloid to those atoms.", "The values leave out spin–orbit coupling.", "The remaining notes are on the crystal's structure and ground state.", "A partly filled 5f shell has several states in r²SCAN, and a calculation can end in one that is up to 0.1 eV per atom above the lowest, with another gap and another ranking of the magnetic orders.", "The ground state's moments on uranium are the spins alone, without the orbital moments that spin–orbit coupling brings. The real moments on uranium, and their order, may be quite different, or they may vanish.", "r²SCAN puts the filled 5f levels of uranium too high and the empty ones too low, so the real gap may be much wider than r²SCAN's.", "With spin–orbit coupling a gap in r²SCAN is usually too narrow, so it needn't be nearer the real one than the gap without.", "r²SCAN can choose the wrong magnetic order, or give one to a crystal that really has none."], "caution": "The crystal's structure or ground state is in some doubt; see the notes after the results.", "values": {"mean_charges_e": {"Sr": 1.56, "Mn": 1.18, "U": 2.08, "S": -1.28}, "charges_of_unlike_sites_e": {"S1": -1.19, "S2": -1.26, "S3": -1.26, "S4": -1.32, "S5": -1.36}, "mean_basin_volumes_Å3": {"Sr": 19.1, "Mn": 13.0, "U": 19.5, "S": 29.9}}, "structure": {"cell": {"a": 4.094, "b": 17.14, "c": 12.549}, "sites": [["Sr", "4a", 0, 0.1038, 0], ["Sr", "4a", 0, 0.1248, 0.3642], ["Mn", "4a", 0, 0.4497, 0.2398], ["U", "4a", 0, 0.2084, 0.6608], ["S", "4a", 0, 0.0521, 0.64], ["S", "4a", 0, 0.2859, 0.0156], ["S", "4a", 0, 0.3099, 0.3055], ["S", "4a", 0, 0.362, 0.6781], ["S", "4a", 0, 0.4962, 0.9096]], "relaxed_in": "r²SCAN", "starting_structure": "a calculated one from the Alexandria database"}, "ground_state": {"method": "r²SCAN", "program": "our DFT code", "energy_above_hull_meV_per_atom": 25, "magnetic_order": "antiferromagnetic"}, "notes_on_the_results": {"notes": ["The remaining notes are on the crystal's structure and ground state.", "In its magnetic order, a distortion shifts atoms by up to 0.03 Å, which is averaged out in the structure that is given.", "The ground state's band edges weren't searched for again with spin–orbit coupling, so its gap with that may be too wide."]}, "run_times": {"this_property": ["Our DFT code, r²SCAN single point with Bader charges (36 atoms, 72 k-points, spin-polarised): 31 min on 16 vCPUs (Intel Xeon)."]}}